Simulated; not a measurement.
{"material": "amorphous SiO₂/largely crystalline HfO₂ with an oxide layer of 50% Nd and 50% U, at 3.6×10¹⁴ cations/cm²", "family": "thinner and thicker dipole layers between amorphous silica and largely crystalline hafnia", "design": {"dopant": "U", "codopant": "Nd", "share": 50, "cations": 4}, "added_cations_1e14_per_cm2": {"Nd": 1.81, "U": 1.81}, "method": "Learned potentials made this structure. NEP89 quenched the two films, and PET-MAD relaxed them, and then, with every mass set to 25 u, melted the middle of the stack at 5000 K, held it at 3200 K for 4.5 ps, cooled it to 1400 K in 9 ps and then to 100 K, and relaxed it. r²SCAN in our DFT code at 500 eV (PAW, Γ point, dipole correction) then relaxed it for up to 12 steps, towards 0.12 eV/Å. Atoms tagged 0 stayed where the potentials put them, and those tagged 2 moved as one body. The undoped stacks' and crystalline oxides' values were calculated beforehand in our DFT code, with the same PAW files. A threshold shift is the vacuum step of a blank, which is the same stack with a layer of HfO₂, less this stack's. The learned potential is poor for open 4f shells, so it melted La in place of Nd, and only the DFT relaxation tells the two apart. There Nd is trivalent, with its 4f electrons held in the core, so their levels are left out of the gap. The blank's layer has as many cations as this one. What HSE06 adds to the blank is taken from a blank with eight. No cell was tested for whether bonds still join the silica to the hafnia.", "check_against_measurements": "At this dose the method failed its check. With La, Al and Y, mean shifts from the blank were 0.165 V off, where predicting no shift gives 0.166, though the three came out in the measured order. From the stack with no layer, which wasn't the check's zero, they were 0.05 V off. The measured values were interpolated or scaled from other doses, and the other elements and quantities are unchecked at this one. No measured shift was compared for Nd. No measured shift was compared for U.", "limits": "There is no silicon channel, gate metal or fixed charge, and the layer was put at the interface by hand. The potentials have no explicit long-range electrostatics. PET-MAD's energies favour large dipoles more than r²SCAN's do, so it probably exaggerates differences between layers. The slab's free faces can set its gap. The melt's height is fixed by an assumed volume for each oxide, which the added thickness mostly repeats.", "note": "This is one small glass. Its step scatters from glass to glass by 0.6 to 1.2 V, depending on the layer, so only the mean of many is a prediction. A state's shares are as our DFT code divides it among the atoms, and another division would give other shares.", "caution": "Some of these results are doubtful; see the notes after them.", "zero_of_the_shifts": "The blank only adds HfO₂ to HfO₂, which should shift nothing, yet its vacuum step lies 0.21 ± 0.05 V from that of the stack with no layer, for an unknown cause. So the zero of these shifts is unsure by about that much, and those from the blank were mostly more negative than the measured ones.", "threshold_shift_of_all_cells_V": {"mean": -0.228, "standard_error": 0.063, "cells": 125, "mean_from_the_stack_with_no_layer": -0.016}, "r2SCAN": {"vacuum_step_hafnia_less_silica_eV": -0.692, "slab_gap_eV": 1.403, "highest_filled_state_shares": {"Si": 0.0, "O": 0.94, "Hf": 0.05, "U": 0.0, "Nd": 0.0}, "lowest_empty_state_shares": {"Si": 0.0, "O": 0.11, "Hf": 0.01, "U": 0.88, "Nd": 0.0}, "threshold_shift_V": -1.133, "largest_force_left_eV_per_angstrom": 0.849, "dopants": {"Nd": {"effective_coordination_number": 4.95, "oxygen_bond_angstrom": 2.366, "share_of_its_oxygens_on_Si": 0.45, "share_of_its_oxygens_on_Hf": 0.73}, "U": {"effective_coordination_number": 3.98, "oxygen_bond_angstrom": 2.003, "share_of_its_oxygens_on_Si": 0.11, "share_of_its_oxygens_on_Hf": 0.67}}, "Si_O_Si_bridges": 44, "oxygens_on_one_Si": 8, "O_O_bonds": 0}, "structure_from_the_learned_potentials": {"cell_angstrom": [10.5, 10.5, 28.0], "elements": "Si O Si O O O O O O Si O O Si O O O Si O O O Si O O O Si O O O O O Si O Si Si Si Si Si Si O O O O O Si Si O O O Si O O Si O Si Si O O Si O Si O O O O Si O O O O O Si O O Hf O O O O O O O O Hf Hf O Hf O O Hf O O O O O O O O O Hf Hf Hf Hf Hf Hf Hf O Hf O O O O O Hf Hf Hf Hf O O O Hf O O O Hf O O O Hf O O O O O Hf Hf O O O O Hf O Hf O O O O U Nd O Nd O O O U O O O", "tags": "0010100110000100011111110000010100001110001101101101011001100100011011102112212211121121212121122212121112211112112122112222112222121221121212211111111111111", "positions_angstrom": [[4.132, 8.754, 5.764], [2.688, 8.373, 5.062], [5.929, 0.746, 14.92], [7.721, 10.191, 6.125], [4.462, 2.956, 12.792], [3.812, 10.216, 6.372], [1.936, 1.716, 5.882], [3.802, 3.259, 9.808], [2.862, 9.323, 11.911], [5.612, 3.394, 6.476], [0.353, 2.418, 7.972], [10.269, 0.332, 6.478], [8.254, 7.881, 8.299], [9.357, 2.885, 10.173], [8.756, 3.938, 7.734], [3.432, 5.638, 8.182], [9.342, 2.672, 8.566], [1.98, 1.254, 10.638], [2.065, 6.789, 11.953], [6.215, 3.081, 10.815], [3.202, 7.835, 11.428], [5.538, 5.427, 10.08], [9.434, 4.229, 14.803], [1.321, 6.136, 9.576], [0.407, 1.832, 6.434], [3.043, 1.366, 8.152], [9.001, 9.326, 8.282], [4.945, 4.82, 6.053], [0.233, 7.231, 5.384], [9.992, 6.915, 11.292], [9.237, 6.753, 5.822], [3.281, 7.874, 9.799], [8.638, 3.799, 6.108], [2.546, 6.866, 8.807], [3.883, 5.871, 6.627], [1.753, 7.31, 5.91], [0.851, 6.066, 11.118], [5.935, 3.414, 12.43], [4.269, 0.76, 10.66], [9.83, 2.774, 5.607], [2.514, 5.866, 5.732], [5.71, 3.415, 8.08], [0.647, 4.496, 11.5], [2.989, 0.423, 11.699], [7.04, 8.724, 5.906], [5.855, 5.051, 12.632], [6.844, 5.383, 15.389], [8.46, 1.379, 8.088], [5.319, 3.833, 9.628], [7.184, 2.98, 13.326], [4.424, 7.41, 6.652], [8.546, 7.623, 11.221], [5.634, 8.903, 5.102], [5.807, 6.221, 11.502], [9.793, 3.587, 11.628], [9.16, 6.843, 7.445], [8.917, 5.226, 5.394], [3.269, 1.718, 9.712], [7.945, 7.343, 9.737], [3.354, 1.25, 6.583], [6.888, 8.104, 7.428], [9.754, 2.374, 12.695], [7.098, 3.296, 5.811], [4.581, 2.198, 6.072], [8.854, 0.055, 7.238], [2.455, 3.332, 14.564], [7.208, 1.68, 15.552], [1.863, 7.658, 7.529], [7.23, 6.931, 11.985], [4.673, 7.305, 11.858], [3.518, 2.322, 13.974], [8.114, 7.74, 5.159], [9.122, 1.545, 22.884], [6.798, 1.256, 17.6], [5.26, 5.075, 19.281], [6.313, 1.542, 22.934], [9.123, 5.047, 22.881], [10.311, 7.444, 16.81], [1.383, 3.294, 21.122], [3.878, 8.543, 22.885], [2.99, 8.528, 19.192], [2.48, 6.783, 17.211], [1.514, 8.513, 17.553], [10.417, 10.292, 22.51], [4.571, 1.656, 15.035], [3.868, 3.48, 18.65], [3.873, 1.55, 22.88], [4.722, 4.322, 17.044], [7.75, 1.544, 21.411], [5.834, 10.219, 16.18], [3.914, 6.793, 20.925], [2.696, 10.282, 17.276], [9.128, 8.545, 22.884], [8.029, 5.076, 19.333], [2.285, 3.162, 17.351], [3.87, 5.047, 22.885], [6.312, 5.043, 22.935], [3.908, 3.3, 20.925], [6.46, 5.146, 17.654], [5.167, 6.794, 22.51], [6.828, 8.575, 17.383], [2.501, 5.045, 21.409], [9.149, 3.354, 18.81], [9.385, 6.723, 18.672], [3.836, 6.597, 18.764], [6.633, 3.294, 21.121], [10.42, 6.794, 22.506], [0.201, 8.434, 19.108], [8.089, 8.518, 19.195], [8.203, 10.25, 17.289], [7.958, 1.415, 19.289], [9.159, 3.293, 20.927], [9.098, 2.188, 14.758], [1.354, 1.402, 17.481], [7.75, 5.044, 21.41], [3.992, 10.462, 18.827], [9.162, 10.292, 20.926], [1.063, 5.044, 22.932], [0.193, 10.127, 17.156], [9.45, 10.183, 18.848], [1.062, 1.543, 22.938], [6.319, 8.545, 22.936], [6.636, 10.293, 21.118], [5.162, 3.294, 22.508], [5.027, 1.76, 18.376], [5.385, 7.156, 17.595], [6.638, 6.795, 21.124], [5.17, 10.292, 22.509], [1.386, 10.294, 21.122], [3.912, 10.291, 20.927], [8.694, 4.71, 12.05], [9.162, 6.795, 20.924], [10.43, 1.628, 18.861], [2.505, 8.545, 21.411], [2.499, 1.544, 21.411], [2.658, 1.513, 19.288], [2.647, 5.033, 19.314], [1.389, 6.796, 21.116], [10.28, 4.868, 18.124], [10.413, 3.293, 22.511], [9.161, 0.245, 14.139], [7.754, 8.544, 21.412], [1.069, 8.542, 22.933], [9.298, 6.916, 13.973], [7.798, 8.515, 15.425], [10.498, 2.229, 16.13], [8.011, 5.412, 13.904], [7.919, 0.664, 12.056], [8.655, 9.147, 11.6], [1.302, 4.695, 16.049], [5.841, 9.838, 18.61], [0.927, 8.941, 14.933], [7.554, 3.284, 17.555], [9.631, 8.858, 15.213], [6.236, 0.247, 13.433], [2.855, 1.049, 13.16], [7.859, 6.725, 17.407]]}, "structure_after_r2SCAN": {"cell_angstrom": [10.5, 10.5, 28.0], "elements": "Si O Si O O O O O O Si O O Si O O O Si O O O Si O O O Si O O O O O Si O Si Si Si Si Si Si O O O O O Si Si O O O Si O O Si O Si Si O O Si O Si O O O O Si O O O O O Si O O Hf O O O O O O O O Hf Hf O Hf O O Hf O O O O O O O O O Hf Hf Hf Hf Hf Hf Hf O Hf O O O O O Hf Hf Hf Hf O O O Hf O O O Hf O O O Hf O O O O O Hf Hf O O O O Hf O Hf O O O O U Nd O Nd O O O U O O O", "tags": "0010100110000100011111110000010100001110001101101101011001100100011011102112212211121121212121122212121112211112112122112222112222121221121212211111111111111", "positions_angstrom": [[4.132, 8.754, 5.764], [2.688, 8.373, 5.062], [5.786, 0.136, 14.489], [7.721, 10.191, 6.125], [4.527, 2.627, 12.703], [3.812, 10.216, 6.372], [1.936, 1.716, 5.882], [3.778, 3.17, 9.842], [2.796, 9.146, 11.919], [5.612, 3.394, 6.476], [0.353, 2.418, 7.972], [10.269, 0.332, 6.478], [8.254, 7.881, 8.299], [9.293, 2.838, 10.179], [8.756, 3.938, 7.734], [3.432, 5.638, 8.182], [9.342, 2.672, 8.566], [1.874, 1.089, 10.518], [1.954, 6.654, 11.91], [6.226, 2.916, 10.72], [3.168, 7.654, 11.469], [5.528, 5.311, 10.094], [9.477, 4.044, 14.821], [1.346, 6.035, 9.519], [0.407, 1.832, 6.434], [3.043, 1.366, 8.152], [9.001, 9.326, 8.282], [4.945, 4.82, 6.053], [0.233, 7.231, 5.384], [9.868, 6.613, 11.006], [9.237, 6.753, 5.822], [3.292, 7.798, 9.845], [8.638, 3.799, 6.108], [2.546, 6.866, 8.807], [3.883, 5.871, 6.627], [1.753, 7.31, 5.91], [0.8, 5.883, 11.03], [5.987, 3.157, 12.354], [4.161, 0.608, 10.608], [9.83, 2.774, 5.607], [2.514, 5.866, 5.732], [5.71, 3.415, 8.08], [0.592, 4.335, 11.487], [2.855, 0.226, 11.582], [7.04, 8.724, 5.906], [5.868, 4.778, 12.612], [6.775, 4.602, 14.994], [8.46, 1.379, 8.088], [5.3, 3.735, 9.63], [7.185, 2.441, 13.125], [4.424, 7.41, 6.652], [8.526, 7.463, 11.276], [5.634, 8.903, 5.102], [5.78, 6.002, 11.566], [9.706, 3.463, 11.697], [9.16, 6.843, 7.445], [8.917, 5.226, 5.394], [3.211, 1.644, 9.714], [7.845, 7.585, 9.795], [3.354, 1.25, 6.583], [6.888, 8.104, 7.428], [9.737, 2.193, 12.711], [7.098, 3.296, 5.811], [4.581, 2.198, 6.072], [8.854, 0.055, 7.238], [2.549, 3.12, 14.388], [6.982, 1.069, 15.216], [1.863, 7.658, 7.529], [7.198, 6.755, 11.979], [4.594, 7.042, 11.942], [3.513, 2.009, 13.81], [8.114, 7.74, 5.159], [9.066, 0.881, 22.387], [6.706, 0.548, 17.167], [5.182, 4.45, 18.77], [6.257, 0.879, 22.437], [9.067, 4.384, 22.385], [10.218, 7.042, 16.236], [1.327, 2.63, 20.626], [3.822, 7.88, 22.388], [2.926, 7.881, 18.696], [2.427, 6.196, 16.703], [1.478, 7.948, 17.019], [10.361, 9.628, 22.014], [4.444, 1.041, 14.74], [3.901, 2.788, 18.203], [3.817, 0.886, 22.383], [4.97, 3.283, 16.611], [7.694, 0.881, 20.914], [5.756, 9.472, 15.638], [3.858, 6.129, 20.428], [2.644, 9.684, 16.83], [9.073, 7.882, 22.388], [7.963, 4.382, 18.791], [2.299, 2.543, 16.955], [3.814, 4.384, 22.389], [6.256, 4.379, 22.438], [3.852, 2.637, 20.428], [6.46, 4.44, 17.204], [5.111, 6.13, 22.014], [6.778, 7.875, 16.799], [2.446, 4.382, 20.912], [9.274, 2.678, 18.227], [9.32, 6.121, 18.211], [3.789, 5.968, 18.303], [6.577, 2.631, 20.625], [10.364, 6.13, 22.01], [0.148, 7.82, 18.578], [8.005, 7.821, 18.668], [8.162, 9.543, 16.755], [7.94, 0.766, 18.756], [9.103, 2.629, 20.431], [8.795, 2.077, 14.793], [1.331, 0.839, 17.17], [7.694, 4.381, 20.914], [3.958, 9.778, 18.371], [9.106, 9.629, 20.43], [1.007, 4.381, 22.435], [0.135, 9.637, 16.705], [9.385, 9.552, 18.381], [1.007, 0.88, 22.441], [6.263, 7.882, 22.44], [6.58, 9.63, 20.622], [5.106, 2.631, 22.012], [5.033, 1.037, 18.099], [5.385, 6.409, 17.081], [6.582, 6.132, 20.627], [5.114, 9.629, 22.012], [1.33, 9.631, 20.626], [3.857, 9.627, 20.431], [8.603, 4.504, 12.259], [9.107, 6.132, 20.428], [10.458, 0.912, 18.621], [2.449, 7.882, 20.914], [2.443, 0.881, 20.915], [2.639, 0.858, 18.82], [2.635, 4.408, 18.79], [1.333, 6.132, 20.62], [10.319, 4.367, 17.816], [10.357, 2.629, 22.014], [9.174, 0.114, 14.147], [7.698, 7.881, 20.915], [1.013, 7.879, 22.437], [9.666, 6.526, 13.625], [7.805, 7.766, 14.853], [10.232, 1.972, 16.266], [8.137, 5.52, 14.12], [8.099, 0.452, 12.0], [8.896, 8.815, 12.056], [1.245, 4.235, 15.826], [5.793, 9.135, 18.06], [0.974, 8.631, 14.545], [7.736, 2.619, 16.899], [9.649, 8.615, 14.769], [6.209, -0.218, 12.995], [2.637, 0.908, 12.993], [7.914, 6.018, 16.76]]}, "notes_on_the_results": {"known_limit": "Where our DFT code holds a lanthanide's 4f shell in the core, it uses pslibrary's PAW files with an added f projector. That projector was set by agreement with VASP, so a repeat in VASP isn't wholly independent. "}, "run_times": ["melt and quench of 2 cells with the learned potential PET-MAD, 64 runs (157 atoms): 1,991 to 5,179 s each on 4 vCPUs (AMD EPYC, Intel Xeon).", "r²SCAN relaxation in our DFT code, 126 runs (157 atoms): 367 to 2,082 s each on 16 vCPUs (AMD EPYC, Intel Xeon).", "HSE06 single point in our DFT code, 4 runs (157 atoms): 545 to 947 s each on 16 vCPUs (AMD EPYC)."]}